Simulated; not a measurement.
{"formula": "ZrCl2", "space_group": "R3m", "property": "Seebeck coefficient against doping and temperature", "of": {"carriers": "electrons"}, "method": {"name": "Boltzmann equation at a constant relaxation time, on HSE06's bands with spin–orbit coupling, as our own script fitted them to its levels and r²SCAN's", "program": "The DFT code and BoltzTraP2 26.3.1", "known_error": "In our tests on 16 doped crystals with gaps under 1 eV in r²SCAN, it missed 66 measured coefficients by 20 μV/K in the median, and nine in ten by under 70."}, "notes": ["BoltzTraP2 interpolated the bands from 460 k-points that symmetry leaves distinct, and misses further points near the edges by about 1 meV.", "Each mass is that of one parabolic band with as many electrons and the same conductivity or Seebeck coefficient.", "The values without an axis are for grains of all orientations side by side.", "While one sign of carrier conducts, the coefficient depends on how the relaxation time changes with energy, and not on its length. The second set of values has scattering in proportion to the density of states, which in doped crystals missed measurements by more, nearly always falling short, and sometimes had the wrong sign.", "Doping only moves the Fermi level in the static crystal's bands, which is crude at 10²¹ per cm³. Phonon drag and polarons are left out, and whether the crystal can be so doped or so heated isn't calculated."], "caution": "Some of these results are doubtful; see the notes after them.", "structure": {"cell": {"a": 3.389, "c": 19.378}, "sites": [["Zr", "3a", 0, 0, 0], ["Cl", "3a", 0, 0, 0.245], ["Cl", "3a", 0, 0, 0.4217]], "relaxed_in": "r²SCAN+rVV10", "starting_structure": "a measured one from the Crystallography Open Database"}, "values": {"net_doping_per_cm3": [1e+18, 1e+19, 1e+20, 1e+21], "seebeck_coefficient_microvolt_per_K": {"300 K": [-606, -409, -222, -76], "600 K": [-703, -505, -309, -131], "900 K": [-740, -556, -359, -171]}, "seebeck_coefficient_with_scattering_by_density_of_states_microvolt_per_K": {"300 K": [-521, -326, -151, -47], "600 K": [-635, -438, -246, -89], "900 K": [-671, -499, -304, -128]}, "seebeck_coefficient_by_axis_microvolt_per_K": {"a": {"300 K": [-604, -407, -220, -75], "600 K": [-702, -504, -309, -132], "900 K": [-737, -559, -362, -177]}, "c": {"300 K": [-610, -413, -226, -79], "600 K": [-705, -507, -311, -128], "900 K": [-747, -549, -351, -158]}}, "conductivity_over_relaxation_time_1e18_per_ohm_m_s": {"300 K": [0.036, 0.36, 3.5, 29], "600 K": [0.031, 0.3, 3.0, 27], "900 K": [0.027, 0.27, 2.6, 24]}, "conductivity_over_relaxation_time_by_axis_1e18_per_ohm_m_s": {"a": {"300 K": [0.037, 0.37, 3.6, 30], "600 K": [0.032, 0.32, 3.1, 27], "900 K": [0.028, 0.28, 2.7, 25]}, "c": {"300 K": [0.032, 0.32, 3.2, 28], "600 K": [0.028, 0.28, 2.8, 25], "900 K": [0.025, 0.25, 2.4, 22]}}, "undoped_seebeck_coefficient_microvolt_per_K": {"900 K": 142}, "undoped_seebeck_coefficient_with_scattering_by_density_of_states_microvolt_per_K": {"900 K": 422}, "undoped_seebeck_coefficient_by_axis_microvolt_per_K": {"a": {"900 K": 300}, "c": {"900 K": -943}}, "undoped_conductivity_over_relaxation_time_1e18_per_ohm_m_s": {"900 K": 0.0046}, "undoped_conductivity_over_relaxation_time_by_axis_1e18_per_ohm_m_s": {"a": {"900 K": 0.006}, "c": {"900 K": 0.0018}}, "undoped_carriers_of_each_sign_per_cm3": {"900 K": 7e+16}, "fermi_level_above_the_conduction_band_bottom_eV": {"300 K": [-0.11, -0.05, 0.02, 0.13], "600 K": [-0.29, -0.17, -0.05, 0.11], "900 K": [-0.49, -0.31, -0.13, 0.08]}, "conductivity_mass_in_electron_masses": {"300 K": [0.79, 0.79, 0.81, 0.97], "600 K": [0.92, 0.92, 0.94, 1.1], "900 K": [1.1, 1.1, 1.1, 1.2]}, "seebeck_mass_in_electron_masses": {"300 K": [2.4, 2.4, 2.5, 2.6], "600 K": [2.5, 2.5, 2.5, 2.5], "900 K": [2.5, 2.5, 2.5, 2.5]}, "highest_power_factor_over_relaxation_time_1e10_W_per_m_K2_s": {"300 K": 21, "600 K": 47, "900 K": 70}, "doping_at_that_power_factor_per_cm3": {"300 K": 4e+20, "600 K": 7e+20, "900 K": 1e+21}, "seebeck_coefficient_at_that_power_factor_microvolt_per_K": {"300 K": -134, "600 K": -161, "900 K": -171}, "gap_of_these_bands_eV": 1.36}, "ground_state": {"method": "r²SCAN+rVV10", "program": "dft", "energy_above_hull_meV_per_atom": 0, "magnetic_order": "none"}, "notes_on_the_results": {"notes": ["The bands are r²SCAN's, corrected by a fit to HSE06's own levels at 64 k-points. Near the edges the fit misses a point that is left out of it by about 1 meV, on average.", "The bands have a gap of 1.36 eV, against a gap of 0.99 eV in r²SCAN with spin–orbit coupling.", "Within 0.3 eV of their bottom, the conduction bands have minima at a point near k = (0.13, 0.12, 0.01) (6 valleys, in one spin–orbit branch) and at a point near k = (0.12, 0.12, 0) (6 valleys, in one spin–orbit branch, 0.02 eV higher). Here k is in the reciprocal axes of the conventional cell. Valleys with a barrier of under 15 meV between them count as one. Where the coupling parts the spins, a valley that is named for a point may lie beside it.", "The undoped crystal's own electrons and holes change the coefficient by 10 μV/K or more up to 10¹⁸ per cm³ at 900 K, and the second set's often at heavier doping and lower temperature too. Those values hang on the gap, and on giving electrons and holes the same relaxation time.", "The undoped values hang on the gap, and the coefficient above all on the assumption that electrons and holes have the same relaxation time. At 900 K they hold only for a perfect crystal, since a real one's defects can outnumber so few carriers. At 300 and 600 K the gap is too wide for the sums to give them.", "The highest power factor is sought among the dopings of 10¹⁷ to 10²¹ per cm³ that give the coefficient the carriers' own sign, and leave the Fermi level within 0.5 eV of the gap. At 900 K it is still rising at one of those limits.", "The remaining notes are on the crystal's structure and ground state.", "Learned potentials relaxed some other structures of this formula and put them higher, and DFT didn't calculate them, so one may still be lower.", "At its size, the gap in r²SCAN+rVV10 is typically 20 to 40% too narrow, by our tests, and can be under half the real one."]}, "run_times": {"this_property": ["r²SCAN single point, 2 runs (3 atoms): 4 s (196 k-points) and 6 s (722 k-points) on 4 vCPUs (AMD EPYC).", "r²SCAN single point with band energies, 3 runs (3 atoms, 196 k-points): from 5 s (bands at 40 k-points) to 6 s (bands at 100 k-points) on 4 vCPUs (AMD EPYC), summing to 16 s.", "r²SCAN+SOC single point with band energies, 3 runs (3 atoms, 196 k-points): from 8 s (bands at 16 k-points) to 12 s (bands at 80 k-points) on 4 vCPUs (Intel Xeon), summing to 31 s.", "r²SCAN+SOC single point with band energies, 2 runs (3 atoms, 196 k-points): 11 s (bands at 204 k-points) and 11 s (bands at 194 k-points) on 16 vCPUs (AMD EPYC).", "Gaussian-process model of a hybrid's correction to the bands, 3 runs: 1 to 2 s each on 4 vCPUs (AMD EPYC), summing to 4 s.", "HSE06+SOC single point with band energies, 2 runs (3 atoms, 108 k-points, light settings): 38 s (bands at 20 k-points) and 46 s (bands at 28 k-points) on 16 vCPUs (AMD EPYC).", "BoltzTraP2, band interpolation and Boltzmann transport (3 atoms, 6 bands, 460 irreducible k-points): 8 s on 4 vCPUs (AMD EPYC).", "BoltzTraP2, band interpolation and search for valleys (3 atoms, 6 bands, 460 irreducible k-points): 6 s on 4 vCPUs (AMD EPYC).", "Together these used 33 vCPU-minutes."]}}